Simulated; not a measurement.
{"formula": "CdIrBr6", "space_group": "C2/m", "property": "relaxed structure and formation energy", "method": {"name": "r²SCAN+rVV10", "program": "Our DFT code, and our DFT code for spin–orbit coupling, in r²SCAN's locally collinear form", "known_error": "On crystals of molecules or chains in our tests, it missed measured formation enthalpies by 0.07 eV per atom and volumes by 3% on average. Its competing phases and elements may have used any of our builds. Put on one zero, their energies agreed within 0.13 meV per atom in nine of ten, but about one magnetic run in fifty ended in another state."}, "notes": ["DFT took every step of the relaxation. No distortion of lower symmetry was looked for, except any that an order of spins or orbitals brings, so the crystal may be unstable against one.", "The values with spin–orbit coupling rest on a further run, with no atom moved and the spins started along c. All the others leave it out. In our tests on six compounds, our DFT code and VASP differed by 0.01 eV per atom on average in the coupling's effect on the formation energy.", "The hull is built from a list of measured and predicted phases of these elements, in the same method. Most of those were relaxed by a learned potential and then loosely by DFT, which in a few left the potential's cell as it was.", "In our tests the cohesive energies of 22 transition metals missed by 0.4 eV per atom on average, and a compound carries its elements' errors in proportion.", "A label such as Br1 counts that element's sites, in the structure's order.", "The formation energy is relative to hcp Cd, fcc Ir and solid Br₂.", "Our list of phases has no other structure of this formula, so none was compared.", "Its gap is called direct or indirect in the zone of the magnetic cell, which is twice as large as the crystal's primitive cell and folds its bands.", "Its two gaps alone don't show whether spin–orbit coupling has inverted the bands.", "Without a U, the gap in r²SCAN+rVV10 of a compound with moments on an open d shell can be several times too narrow.", "The magnetic orders were compared without spin–orbit coupling, which is strong on Ir, and can change which is lowest.", "r²SCAN+rVV10 can choose the wrong magnetic order, or give one to a crystal that really has none."], "caution": "Some of these results are doubtful; see the notes after them.", "values": {"formation_energy_eV_per_atom": -0.487, "energy_above_hull_meV_per_atom": 100, "cohesive_energy_eV_per_atom": 2.71, "band_gap_eV": 0.21, "gap_is_direct": true, "least_direct_gap_eV": 0.21, "density_g_per_cm3": 5.02, "volume_Å3_per_atom": 32.4, "magnetic_order": "antiferromagnetic", "kind_of_order_is_decided_in_this_method": false, "net_moment_μB_per_formula_unit": 0.0, "formation_energy_with_spin_orbit_eV_per_atom": -0.499, "band_gap_with_spin_orbit_eV": 0.35, "dimensions_of_bonding": 1, "is_polar": false, "nearest_neighbours_Å": {"Ir–Br": 2.45, "Cd–Br": 2.74}, "neighbours": {"Cd": "6 Br (4 at 2.74 and 2 at 2.87 Å) [CdBr₆ octahedron, angles 76 to 104°]", "Ir": "6 Br (2 at 2.45 and 4 at 2.50 Å) [IrBr₆ octahedron]", "Br1": "1 Ir at 2.45 Å and 1 Cd at 2.87 Å (Ir–Br–Cd 79°)", "Br2": "1 Ir at 2.50 Å and 1 Cd at 2.74 Å (Ir–Br–Cd 81°)"}, "shortest_distances_of_other_pairs_Å": {"Cd–Ir": 3.41}, "lowest_mixture_of_other_formulas": [{"formula": "IrBr3", "space_group": "Fddd", "share_of_atoms": 0.5, "formation_energy_eV_per_atom": -0.388, "structure_is_by_analogy": true}, {"formula": "CdBr2", "space_group": "P6_3mc", "share_of_atoms": 0.375, "formation_energy_eV_per_atom": -1.048, "structure_is_from": "the Materials Project"}, {"formula": "Br2", "share_of_atoms": 0.125}], "energy_above_that_mixture_meV_per_atom": 100, "lower_form_from_a_second_start": {"space_group": "C2/m", "cell": {"a": 6.43, "b": 10.989, "c": 6.701, "beta": 89.53}, "sites": [["Cd", "2a", 0, 0, 0], ["Ir", "2c", 0, 0, 0.5], ["Br", "4i", 0.314, 0, 0.2853], ["Br", "8j", 0.1565, 0.1583, 0.7198]]}}, "structure": {"cell": {"a": 8.021, "b": 10.041, "c": 6.817, "beta": 109.26}, "sites": [["Cd", "2a", 0, 0, 0], ["Ir", "2c", 0, 0, 0.5], ["Br", "4i", 0.2677, 0, 0.4028], ["Br", "8j", 0.1264, 0.1731, 0.7719]], "relaxed_in": "r²SCAN+rVV10", "before_relaxation": {"source": "a calculated one from the Alexandria database", "space_group": "C2/m", "cell": {"a": 8.39, "b": 11.044, "c": 6.92, "beta": 108.79}, "sites": [["Cd", "2a", 0, 0, 0], ["Ir", "2c", 0, 0, 0.5], ["Br", "4i", 0.2542, 0, 0.3875], ["Br", "8j", 0.1246, 0.158, 0.7658]]}}, "notes_on_the_results": {"notes": ["The lowest orders that were compared lie within 1 meV per magnetic atom of each other, so in this method the crystal would order only below about 10 K, if at all, unless other pairs of spins couple more strongly.", "Through its 6 Br, Cd shares faces with 2 Ir. Through its 6 Br, Ir shares faces with 2 Cd.", "The strongest bonds, judged by their lengths, form chains, and the shortest contact between those is Br–Br at 3.45 Å.", "Started from a learned potential's guess instead, DFT relaxes the crystal into another form, with space group C2/m and 29.59 Å³ per atom, which is 19 meV per atom lower, and which the energy above the hull doesn't count. That form is antiferromagnetic, with moments of up to 0.45 μB within atomic spheres.", "Neighbours in that form: Cd has 6 Br (4 at 2.74 and 2 at 2.79 Å) [CdBr₆ octahedron, angles 78 to 102°]. Ir has 6 Br (2 at 2.47 and 4 at 2.50 Å) [IrBr₆ octahedron]. Br1 has 1 Ir at 2.47 Å and 1 Cd at 2.79 Å (Ir–Br–Cd 79°). Br2 has 1 Ir at 2.50 Å and 1 Cd at 2.74 Å (Ir–Br–Cd 79°). The shortest Cd–Ir distance is 3.35 Å.", "In that form the strongest bonds, judged by their lengths, form chains, and the shortest contact between those is Br–Br at 3.76 Å.", "The other values and the later notes are of the crystal, and not of that form.", "The magnetic order is undecided, since the lowest states are too close to rank with confidence.", "The gap depends on the order: in r²SCAN+rVV10 and on the same k-points, another state, with a net moment of 1.0 μB per formula unit, has a gap that is 0.07 eV narrower.", "Spin–orbit coupling takes its largest spin moment from 0.50 to 0.33 μB.", "The two runs' gaps are 0.35 eV with the coupling and 0.22 eV without it. The gap with the coupling is given as it stands, so its difference from the ground state's own gap includes the change of PAW data. The spins' common axis was held where it started, and another may be lower in energy.", "With spin–orbit coupling, Ir's spin density can point many ways within each atom, and r²SCAN has no unique form for that. The run with it takes the locally collinear form, which follows the spin's direction at each point. The gap and Ir's spin can depend strongly on that choice, and on the code. The projected form, which is our DFT code's default and takes only the spin along one axis, tends to give narrower gaps, and the multicollinear form wider ones. None is known to be the most accurate. We haven't tested this form's energies or densities of states against another code."]}, "run_times": {"relaxation_and_ground_state": ["The learned potential PET-MAD, first guess at the structure, which DFT may not use (8 atoms): 11 s on 4 vCPUs (Intel Xeon).", "Our DFT code, r²SCAN+rVV10 single point, 6 runs (8 atoms): from 13 s (84 k-points, light settings) to 25 s (36 k-points, spin-polarised) on 4 vCPUs (Intel Xeon), summing to 1.9 min.", "Our DFT code, r²SCAN+rVV10 single point, 24 runs (spin-polarised): from 5 s (8 atoms, 144 k-points, light settings) to 56 s (16 atoms, 216 k-points) on 16 vCPUs, summing to 5.0 min.", "Our DFT code, r²SCAN+rVV10 relaxation, 16 runs: from 6 s (8 atoms, 36 k-points, spin-polarised, 5 steps) to 2.5 min (8 atoms, 432 k-points, spin-polarised, 8 steps) on 16 vCPUs, summing to 10 min.", "Our DFT code, r²SCAN+rVV10 single point with band energies, 2 runs (16 atoms, 100 k-points, spin-polarised): 37 s (bands at 5 k-points) and 51 s (bands at 78 k-points) on 16 vCPUs (Intel Xeon).", "Our DFT code, r²SCAN+rVV10 single point with band energies (16 atoms, 24 k-points, bands at 9 k-points, spin-polarised): 12 s on 16 vCPUs (Intel Xeon).", "Our DFT code, r²SCAN+rVV10+SOC single point with band energies (16 atoms, 24 k-points, bands at 9 k-points, with a search for the band edges over many further k-points): 2.0 min on 16 vCPUs (Intel Xeon).", "Together these used 5.2 vCPU-hours."]}}